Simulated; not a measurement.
{"formula": "Ca3Nb4O12F2", "space_group": "R-3m", "property": "electric field gradients and quadrupole couplings", "method": {"name": "r²SCAN", "program": "dft", "known_error": "In our tests on 74 crystals, 83 quadrupole couplings of various elements lay typically 10% from the measured ones, and within 25% four times in five, though small ones can be far off."}, "notes": ["The gradients are for atoms at rest. Vzz is the tensor's principal value of largest size. A coupling is the size of eQVzz/h, for the isotope's tabulated quadrupole moment Q (Stone, IAEA, INDC(NDS)-0833, 2021). A site's number counts its element's sites in the structure's order.", "The remaining notes are on the crystal's structure and ground state.", "In a wide-gap oxide of Ti, V, Nb, Ta, Mo or W, the gap in r²SCAN is typically 0 to 15% below the measured edge of absorption, by our tests."], "caution": "Some of these results are doubtful; see the notes after them.", "values": {"sites": {"Ca": {"Vzz_1e21_V_per_m2": -4.51, "asymmetry": 0.25, "isotope": "43Ca", "quadrupole_coupling_size_MHz": 4.45, "highest_NQR_line_MHz": 0.948}, "Nb1": {"Vzz_1e21_V_per_m2": 7.89, "asymmetry": 0.0, "Vzz_axis": "along c", "isotope": "93Nb", "quadrupole_coupling_size_MHz": 61.0, "highest_NQR_line_MHz": 10.2}, "Nb2": {"Vzz_1e21_V_per_m2": 5.25, "asymmetry": 0.97, "Vzz_axis": "at 77° to its shortest bond (to O)", "isotope": "93Nb", "quadrupole_coupling_size_MHz": 40.6, "highest_NQR_line_MHz": 6.23}, "O1": {"Vzz_1e21_V_per_m2": -1.78, "asymmetry": 0.43, "isotope": "17O", "quadrupole_coupling_size_MHz": 1.1, "highest_NQR_line_MHz": 0.319}, "O2": {"Vzz_1e21_V_per_m2": 0.39, "asymmetry": 0.93, "isotope": "17O", "quadrupole_coupling_size_MHz": 0.242, "highest_NQR_line_MHz": 0.065}, "F": {"Vzz_1e21_V_per_m2": -1.79, "asymmetry": 0.0}}}, "structure": {"cell": {"a": 7.425, "c": 17.81}, "sites": [["Ca", "9d", 0.5, 0, 0.5], ["Nb", "3b", 0, 0, 0.5], ["Nb", "9e", 0.5, 0, 0], ["O", "18h", 0.1234, 0.8766, 0.6913], ["O", "18h", 0.1304, 0.8696, 0.4417], ["F", "6c", 0, 0, 0.1379]], "relaxed_in": "r²SCAN", "starting_structure": "a calculated one from the Materials Project"}, "ground_state": {"method": "r²SCAN", "program": "dft", "energy_above_hull_meV_per_atom": 39, "magnetic_order": "none"}, "notes_on_the_results": {"notes": ["By Löwdin's projections, Nb1's d orbitals hold 2.99 electrons, and dxy + dx²−y² − (dxz + dyz)/2 − dz² is +0.06, with z along the axis of Vzz; Nb2's d orbitals hold 2.99 electrons, and dxy + dx²−y² − (dxz + dyz)/2 − dz² is +0.08, with z along the axis of Vzz. These counts move charge from anions to cations, so they compare only between sites with like neighbours, and to about 0.03 electron. A positive imbalance makes Vzz more positive, but uneven p orbitals, which aren't counted, often outweigh it.", "Where the asymmetry is near 1, Vzz's sign and axis say little.", "The remaining notes are on the crystal's structure and ground state.", "Another structure of this formula, in space group P4_332, lies 17 meV per atom below the crystal."]}, "run_times": {"this_property": ["r²SCAN single point with electric field gradients (21 atoms, 5×5×5 k-mesh): 17 s on 4 vCPUs (AMD EPYC).", "r²SCAN single point (21 atoms, 5×5×5 k-mesh): 17 s on 4 vCPUs (AMD EPYC).", "Together these used 2.3 vCPU-minutes."]}}